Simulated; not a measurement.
{"formula": "Pd3Pb2Te2", "space_group": "Pmmn", "property": "plasma frequency and Fermi velocity", "method": {"name": "r²SCAN", "program": "The DFT code and BoltzTraP2 26.3.1", "known_error": "In our tests on 28 metals, its plasma frequencies missed the measured ones by 13% in the median and were mostly too high, most of all in the magnets Fe and FeSn, at 1.7 and 2.6 times the measured."}, "notes": ["BoltzTraP2 interpolated the bands from 714 irreducible k-points. The sums over the Fermi surface are at 300 K, without spin–orbit coupling. The plasma frequency is Drude's, unscreened. All electrons are taken to have one mean free path λ, which isn't calculated. Correlations that make electrons heavier are left out."], "caution": "The crystal's structure or ground state is in some doubt; see the notes after the results.", "values": {"plasma_frequency_eV": 3.07, "rms_fermi_velocity_1e5_m_per_s": 6.23, "resistivity_times_mean_free_path_1e-16_ohm_m2": 34.4, "lowest_plasma_frequency_eV": 2.57, "highest_plasma_frequency_eV": 3.37, "resistivity_times_mean_free_path_along_best_axis_1e-16_ohm_m2": 28.4, "resistivity_times_mean_free_path_along_worst_axis_1e-16_ohm_m2": 51.9}, "structure": {"origin_choice": 2, "cell": {"a": 5.99, "b": 8.66, "c": 6.608}, "sites": [["Pd", "2a", 0.25, 0.25, 0.1943], ["Pd", "4c", 0, 0, 0], ["Pb", "2a", 0.25, 0.25, 0.7539], ["Pb", "2b", 0.25, 0.75, 0.8055], ["Te", "4e", 0.25, 0.5385, 0.3213]], "relaxed_in": "r²SCAN", "starting_structure": "a measured one from the Crystallography Open Database"}, "ground_state": {"method": "r²SCAN", "program": "dft", "energy_above_hull_meV_per_atom": 3, "magnetic_order": "none"}, "notes_on_the_results": {"notes": ["The plasma frequency is 3.37 eV along a, 3.20 along b and 2.57 along c, with a root mean square of 3.07. On their own k-mesh, these sums have 0.23 states per eV and atom at the Fermi level.", "The resistivity times λ is 28.4 × 10⁻¹⁶ Ω m² along b, 30.4 along a and 51.9 along c, with a harmonic mean of 34.4.", "The remaining notes are on the crystal's structure and ground state.", "Its volume ends 6% larger than in the measured structure from which it began, which is beyond the usual error.", "Learned potentials relaxed some other structures of this formula and put them higher, and DFT didn't calculate them, so one may still be lower."]}, "run_times": {"this_property": ["r²SCAN single point with band energies, 7 runs (14 atoms, 144 k-points): from 18 s (bands at 54 k-points) to 53 s (bands at 714 k-points) on 16 vCPUs (AMD EPYC), summing to 3.5 min.", "BoltzTraP2, band interpolation and Boltzmann transport, 4 runs (14 atoms, 5 bands): from 4 s (54 irreducible k-points) to 7 s (714 irreducible k-points) on 4 vCPUs (AMD EPYC), summing to 21 s.", "Together these used 58 vCPU-minutes."]}}